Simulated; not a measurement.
{"formula": "CaPt2", "space_group": "P6_3/mmc", "property": "dilute substitutional solute", "of": {"solute": "Al"}, "method": {"name": "r²SCAN supercell, relaxed in a fixed cell and corrected for its strain", "program": "dft", "known_error": "In pure non-magnetic metals, plain r²SCAN missed 22 measured heats of solution by 0.13 eV on average and up to 0.5, 32 changes of volume by 0.6 Å³ and up to 3.8, with transition metals' the worst, and 18 bindings with a vacancy by 0.07 eV and up to 0.2, and all three heats at saturation were 0.3 to 0.7 eV too high; no compound was checked."}, "notes": ["One atom of Al took the place of one of Pt or Ca in a supercell of 48 atoms that repeats every 10.4 Å, and the atoms were relaxed in the fixed cell. Each of three unlike sites was calculated.", "An element's sites are numbered in the order in which the structure lists them.", "The values leave out spin–orbit coupling.", "The remaining notes are on the crystal's structure and ground state.", "A real form can lie above another if it is made at high pressure or temperature. DFT can also misrank two forms, as r²SCAN puts rutile above anatase, and hcp Co above bcc."], "structure": {"cell": {"a": 5.396, "c": 8.921}, "sites": [["Ca", "4f", "1/3", "2/3", 0.0651], ["Pt", "2a", 0, 0, 0], ["Pt", "6h", 0.8312, 0.6624, 0.25]], "relaxed_in": "r²SCAN", "starting_structure": "a calculated one from the Materials Project"}, "values": {"replaces": "Pt", "site": ["Pt", "2a", 0, 0, 0], "heat_of_solution_from_its_element_eV": -1.58, "chemical_potential_of_the_replaced_atom_for_that_heat_from_its_element_eV": -0.75, "heat_of_solution_at_saturation_eV": 0.14, "change_of_volume_Å3_per_solute_atom": -0.8}, "ground_state": {"method": "r²SCAN", "program": "dft", "energy_above_hull_meV_per_atom": 62, "magnetic_order": "none"}, "notes_on_the_results": {"notes": ["Its heat of solution on Pt1 is −1.58 eV, counted from fcc Al (space group Fm-3m), so dissolving it gives off heat. That is for the growth of the host that favours the solute most, with a chemical potential, counted from the element at 0 K, of −0.75 eV for Pt, in equilibrium with solid Ca₂Pt₃ from Alexandria. The heat would be −1.41 eV on Pt2 and −0.03 eV on Ca, in the growth that favours each. So those differences needn't be site preferences. The Al prefers the site of Pt1 to that of Ca by 2.23 eV where the host is grown poorest in Pt, and the site of Pt1 to that of Ca by 1.22 eV where it is poorest in Ca. At saturation the heat on Pt1 is 0.14 eV, with chemical potentials, counted from the elements at 0 K, of −1.72 eV for Al and −0.75 eV for Pt, in equilibrium with solid Ca₂Pt₃ from Alexandria and solid Ca₃Pt₇Al₂ (structure by analogy). That heat depends on how stable solid Ca₂Pt₃ and solid Ca₃Pt₇Al₂ really are, for which only a predicted structure was used. The higher the heat at saturation, the less dissolves.", "With the Al on Pt1, relaxing moves the nearest atoms: 6 Pt by 0.16 Å inwards; 6 Ca by 0.09 Å outwards. The Al stays on the site, and as nearest neighbours has 6 Pt at 2.57 Å and 6 Ca at 3.25 Å. By the cell's stress and the host's bulk modulus, each atom of Al would shrink the crystal by 0.8 Å³, or 4% of a mean atom's volume. This state has no moments, and no run started with one on the solute.", "On Pt2 the Al would change the volume by −0.5 Å³, and has 6 Pt at 2.56 to 2.66 Å and 4 Ca at 3.24 Å. On Ca it would change the volume by −3.2 Å³, ends 0.70 Å off the site, and has 4 Pt at 2.62 to 2.85 Å and 2 Ca at 3.11 Å.", "No site between the atoms was calculated. Each cell was relaxed again after the Al had been pushed 0.3 Å off its place, so that no symmetry could hold it. That gained no more than 0.02 eV. A lower form may still have been missed. Zero-point motion and the entropy of vibrations are left out.", "The remaining notes are on the crystal's structure and ground state.", "The crystal lies 62 meV per atom above another structure of this formula, one from the Materials Project in space group Fd-3m."]}, "run_times": {"this_property": ["Choice of a supercell: 2 s on 16 vCPUs (AMD EPYC).", "r²SCAN single point, 3 runs (12 atoms, 756 k-points): 55 s to 1.8 min each on 4 vCPUs (Intel Xeon), summing to 3.6 min.", "r²SCAN single point, 6 runs (48 atoms): from 64 s (3×3×3 k-mesh, spin-polarised) to 4.1 min (189 k-points) on 16 vCPUs (Intel Xeon), summing to 15 min.", "r²SCAN relaxation in a fixed cell, 9 runs (48 atoms, 3×3×3 k-mesh): from 39 s (4 steps) to 3.5 min (11 steps) on 16 vCPUs, summing to 10 min.", "Together these used 6.9 vCPU-hours.", "Its runs, timed or not, include those on the perfect crystal, but not any shared ones behind its elements' energies and its competing phases."]}}